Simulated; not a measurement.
{"material": "amorphous SiO₂/largely crystalline HfO₂ with an oxide layer of 50% La and 50% Pa", "family": "dipole layers between amorphous silica and largely crystalline hafnia", "design": {"dopant": "La", "codopant": "Pa", "share": 50}, "added_cations_1e14_per_cm2": {"La": 3.63, "Pa": 3.63}, "method": "Learned potentials made this structure. NEP89 quenched the two films, and PET-MAD relaxed them, and then, with every mass set to 25 u, melted the middle of the stack at 5000 K, held it at 3200 K for 4.5 ps, cooled it to 1400 K in 9 ps and then to 100 K, and relaxed it. r²SCAN at 500 eV (PAW, Γ point, dipole correction) then relaxed it for up to 12 steps, towards 0.12 eV/Å. Atoms tagged 0 stayed where the potentials put them, and those tagged 2 moved as one body. The undoped stacks' and crystalline oxides' values were calculated beforehand in the DFT code, with the same PAW files. A threshold shift is the vacuum step of a blank, which is the same stack with a layer of HfO₂, less this stack's.", "check_against_measurements": "This method missed its check: for six elements, differences between mean shifts were 0.32 V off, where 0.25 was allowed and predicting no change gives 0.44. That supports a large change's direction, and not its size. The other quantities are unchecked. No measured shift was compared for Pa.", "limits": "There is no silicon channel, gate metal or fixed charge, and the layer was put at the interface by hand. The potentials have no explicit long-range electrostatics. PET-MAD's energies favour large dipoles more than r²SCAN's do, so it probably exaggerates differences between layers. The slab's free faces can set its gap. The melt's height is fixed by an assumed volume for each oxide, which the added thickness mostly repeats.", "note": "This is one small glass. Its step scatters from glass to glass by 0.6 to 1.2 V, depending on the layer, so only the mean of many is a prediction. A state's shares are as the DFT code divides it among the atoms, and another division would give other shares.", "zero_of_the_shifts": "The blank only adds HfO₂ to HfO₂, which should shift nothing, yet its vacuum step lies 0.26 ± 0.05 V from that of the stack with no layer, for an unknown cause. So the zero of these shifts is unsure by about that much, and those from the blank were mostly more negative than the measured ones.", "threshold_shift_of_all_cells_V": {"mean": -0.387, "standard_error": 0.07, "cells": 128, "mean_from_the_stack_with_no_layer": -0.122}, "r2SCAN": {"vacuum_step_hafnia_less_silica_eV": -1.514, "slab_gap_eV": 2.761, "highest_filled_state_shares": {"O": 0.86, "Si": 0.0, "Hf": 0.01, "Pa": 0.11, "La": 0.02}, "lowest_empty_state_shares": {"O": 0.15, "Si": 0.0, "Hf": 0.02, "Pa": 0.82, "La": 0.01}, "threshold_shift_V": 0.718, "largest_force_left_eV_per_angstrom": 0.092, "dopants": {"La": {"effective_coordination_number": 5.15, "oxygen_bond_angstrom": 2.421, "share_of_its_oxygens_on_Si": 0.48, "share_of_its_oxygens_on_Hf": 0.38}, "Pa": {"effective_coordination_number": 5.61, "oxygen_bond_angstrom": 2.178, "share_of_its_oxygens_on_Si": 0.05, "share_of_its_oxygens_on_Hf": 0.81}}, "Si_O_Si_bridges": 45, "oxygens_on_one_Si": 6, "O_O_bonds": 0}, "structure_from_the_learned_potentials": {"cell_angstrom": [10.5, 10.5, 30.0], "elements": "O Si O O Si O O O Si O O O Si Si O O Si O O Si Si Si O O O O O O O Si Si O O Si O Si Si O Si O O O O O O O Si O O Si O Si O Si O Si O O O Si O O O Si O O Si Si O O O O O O Hf O O Hf O Hf O Hf O O Hf O O O O O O Hf O O Hf Hf O O Hf O Hf O O O O O O Hf Hf Hf O Hf O Hf Hf O Hf O O O O Hf O O O Hf Hf O O Hf O O O Hf O O Hf O O O Hf O O O Pa O O O Pa O La La Pa O O O O O O Pa La O O O O O La O", "tags": "111010011110011110000000011011011100110100001000111110100110100100001011222122221211212122112121111122112111112221121122112212211222121112221221111111111111111111111111", "positions_angstrom": [[0.424, 8.792, 12.803], [9.72, 9.763, 12.25], [5.98, 6.191, 9.3], [5.727, 4.44, 7.494], [2.767, 8.261, 10.926], [9.86, 3.636, 6.094], [4.069, 10.345, 7.833], [7.656, 7.889, 10.657], [0.807, 1.808, 13.118], [6.814, 3.793, 9.806], [6.272, 7.518, 12.949], [3.89, 1.062, 5.49], [5.192, 7.603, 6.278], [5.98, 0.95, 11.278], [0.823, 4.82, 10.25], [3.247, 5.68, 9.244], [1.639, 5.969, 9.44], [2.062, 2.992, 5.843], [9.553, 6.292, 6.252], [6.739, 4.906, 8.651], [4.602, 10.347, 6.287], [10.162, 10.208, 6.72], [0.714, 2.523, 8.03], [4.682, 3.587, 5.406], [3.867, 2.398, 7.749], [8.42, 9.03, 12.927], [1.41, 1.94, 14.594], [0.279, 1.008, 5.923], [8.896, 2.228, 9.296], [8.552, 8.702, 9.581], [3.622, 2.554, 6.129], [1.606, 7.28, 10.41], [4.913, 1.419, 12.363], [7.065, 8.541, 12.047], [6.201, 0.14, 6.455], [4.479, 6.776, 9.122], [1.776, 8.463, 13.657], [0.625, 1.342, 10.401], [4.22, 1.172, 8.775], [3.117, 1.525, 9.885], [7.399, 4.626, 5.518], [4.439, 8.884, 5.58], [8.222, 4.952, 7.965], [5.248, 6.187, 5.483], [5.56, 1.077, 9.674], [1.017, 6.368, 7.959], [5.783, 4.693, 5.901], [9.318, 7.638, 8.588], [10.265, 5.795, 12.556], [10.444, 4.513, 11.642], [2.262, 9.721, 10.535], [2.079, 0.785, 10.799], [10.06, 0.754, 12.818], [8.778, 4.847, 6.418], [6.304, 9.89, 11.594], [7.301, 9.563, 6.958], [8.658, 9.953, 6.179], [2.132, 1.088, 12.381], [2.987, 8.205, 12.548], [10.303, 7.266, 7.343], [7.369, 1.806, 11.4], [10.142, 0.188, 8.274], [4.367, 7.405, 7.648], [8.021, 2.941, 10.461], [7.586, 9.566, 8.56], [0.325, 8.695, 6.69], [10.347, 1.604, 9.041], [0.586, 2.57, 6.415], [8.974, 3.963, 11.233], [6.732, 8.081, 6.555], [9.495, 9.61, 10.626], [4.194, 7.893, 10.262], [8.724, 9.458, 22.58], [5.224, 6.735, 22.779], [1.725, 8.209, 24.165], [6.886, 5.35, 20.941], [3.466, 1.813, 24.588], [10.471, 0.372, 23.058], [5.217, 4.205, 22.582], [10.471, 5.621, 23.065], [6.957, 8.052, 20.905], [5.226, 8.208, 24.169], [10.355, 5.382, 20.855], [3.185, 5.108, 17.213], [6.972, 0.371, 23.066], [3.558, 5.313, 20.94], [6.97, 1.81, 24.594], [5.298, 5.582, 18.805], [10.474, 9.504, 24.532], [1.722, 6.734, 22.777], [9.848, 4.052, 15.277], [8.76, 3.972, 20.472], [1.721, 1.485, 22.773], [10.251, 8.81, 15.989], [8.718, 2.957, 24.17], [3.394, 6.684, 18.506], [5.15, 0.209, 18.976], [3.421, 2.822, 20.702], [4.898, 4.144, 16.75], [1.634, 7.148, 14.54], [1.719, 2.956, 24.166], [6.977, 9.504, 24.542], [1.673, 2.856, 18.747], [9.053, 2.852, 18.525], [3.474, 7.065, 24.588], [3.544, 8.081, 20.16], [3.494, 0.048, 20.935], [5.161, 4.165, 20.435], [1.774, 9.093, 20.478], [10.461, 1.402, 19.172], [10.471, 1.81, 24.59], [3.472, 5.621, 23.064], [8.723, 6.735, 22.778], [5.062, 9.505, 17.075], [1.726, 4.126, 20.491], [8.721, 1.488, 22.776], [10.419, 6.657, 19.094], [1.754, 5.7, 19.277], [3.476, 9.507, 24.54], [10.475, 7.062, 24.593], [1.435, 8.065, 18.467], [8.748, 9.322, 20.469], [5.229, 9.455, 22.584], [5.222, 1.484, 22.78], [5.788, 8.274, 18.62], [8.725, 8.208, 24.166], [6.971, 5.62, 23.067], [10.405, 0.143, 20.925], [6.822, 3.254, 16.942], [3.471, 0.371, 23.063], [6.962, 4.253, 24.543], [1.728, 9.456, 22.579], [8.692, 7.895, 18.949], [5.218, 2.959, 24.168], [3.766, 7.872, 16.933], [2.222, 9.703, 14.594], [5.305, 9.299, 20.492], [8.713, 4.207, 22.585], [6.976, 7.061, 24.594], [1.719, 4.206, 22.583], [6.999, 6.802, 19.381], [10.464, 4.253, 24.539], [3.467, 4.256, 24.54], [0.039, 8.095, 20.678], [7.05, 1.566, 18.516], [7.998, 6.273, 15.928], [8.484, 5.374, 18.988], [5.104, 9.455, 15.125], [3.372, 1.469, 19.048], [0.459, 1.089, 17.145], [1.461, 3.58, 16.294], [9.665, 6.892, 14.39], [1.299, 9.671, 16.727], [4.96, 2.926, 18.689], [10.477, 2.863, 20.663], [0.632, 3.266, 12.452], [1.633, 0.083, 19.117], [7.014, 2.868, 20.283], [5.314, 5.288, 15.272], [8.628, 4.573, 16.805], [4.616, 7.214, 14.484], [6.693, 0.36, 16.972], [3.772, 2.729, 15.99], [6.986, 0.076, 20.865], [8.82, 0.211, 18.916], [10.478, 5.647, 17.303], [3.886, 0.987, 14.321], [3.363, 0.162, 17.079]]}, "structure_after_r2SCAN": {"cell_angstrom": [10.5, 10.5, 30.0], "elements": "O Si O O Si O O O Si O O O Si Si O O Si O O Si Si Si O O O O O O O Si Si O O Si O Si Si O Si O O O O O O O Si O O Si O Si O Si O Si O O O Si O O O Si O O Si Si O O O O O O Hf O O Hf O Hf O Hf O O Hf O O O O O O Hf O O Hf Hf O O Hf O Hf O O O O O O Hf Hf Hf O Hf O Hf Hf O Hf O O O O Hf O O O Hf Hf O O Hf O O O Hf O O Hf O O O Hf O O O Pa O O O Pa O La La Pa O O O O O O Pa La O O O O O La O", "tags": "111010011110011110000000011011011100110100001000111110100110100100001011222122221211212122112121111122112111112221121122112212211222121112221221111111111111111111111111", "positions_angstrom": [[0.373, 8.806, 12.747], [9.657, 9.767, 12.219], [5.979, 6.189, 9.303], [5.727, 4.44, 7.494], [2.746, 8.291, 10.878], [9.86, 3.636, 6.094], [4.069, 10.345, 7.833], [7.629, 7.881, 10.641], [0.741, 1.796, 13.068], [6.807, 3.788, 9.802], [6.195, 7.522, 12.898], [3.89, 1.062, 5.49], [5.192, 7.603, 6.278], [5.956, 0.964, 11.28], [0.837, 4.784, 10.203], [3.255, 5.675, 9.243], [1.647, 5.959, 9.428], [2.062, 2.992, 5.843], [9.553, 6.292, 6.252], [6.739, 4.906, 8.651], [4.602, 10.347, 6.287], [10.162, 10.208, 6.72], [0.714, 2.523, 8.03], [4.682, 3.587, 5.406], [3.867, 2.398, 7.749], [8.362, 9.03, 12.899], [1.282, 1.918, 14.565], [0.279, 1.008, 5.923], [8.883, 2.209, 9.28], [8.537, 8.692, 9.569], [3.622, 2.554, 6.129], [1.609, 7.258, 10.417], [4.892, 1.45, 12.366], [7.013, 8.545, 12.008], [6.201, 0.14, 6.455], [4.479, 6.776, 9.122], [1.727, 8.51, 13.604], [0.612, 1.358, 10.405], [4.22, 1.172, 8.775], [3.12, 1.536, 9.894], [7.399, 4.626, 5.518], [4.439, 8.884, 5.58], [8.222, 4.952, 7.965], [5.248, 6.187, 5.483], [5.556, 1.088, 9.675], [1.017, 6.368, 7.959], [5.783, 4.693, 5.901], [9.318, 7.638, 8.588], [10.283, 5.801, 12.456], [10.449, 4.497, 11.583], [2.216, 9.729, 10.427], [2.064, 0.78, 10.77], [9.984, 0.761, 12.788], [8.778, 4.847, 6.418], [6.255, 9.895, 11.57], [7.301, 9.563, 6.958], [8.658, 9.953, 6.179], [2.08, 1.052, 12.366], [2.959, 8.344, 12.502], [10.303, 7.266, 7.343], [7.357, 1.802, 11.401], [10.142, 0.188, 8.274], [4.367, 7.405, 7.648], [8.009, 2.923, 10.443], [7.586, 9.566, 8.56], [0.325, 8.695, 6.69], [10.347, 1.604, 9.041], [0.586, 2.57, 6.415], [8.978, 3.935, 11.21], [6.732, 8.081, 6.555], [9.457, 9.621, 10.603], [4.183, 7.908, 10.246], [8.384, 9.479, 22.532], [4.885, 6.756, 22.731], [1.386, 8.23, 24.117], [6.562, 5.397, 20.888], [3.127, 1.834, 24.541], [10.132, 0.394, 23.011], [4.878, 4.227, 22.535], [10.132, 5.643, 23.018], [6.598, 8.081, 20.839], [4.887, 8.23, 24.122], [9.986, 5.403, 20.792], [2.879, 5.244, 17.132], [6.633, 0.392, 23.018], [3.236, 5.35, 20.925], [6.631, 1.832, 24.546], [4.936, 5.615, 18.78], [10.135, 9.525, 24.484], [1.383, 6.756, 22.729], [9.672, 4.196, 15.181], [8.421, 4.002, 20.398], [1.381, 1.506, 22.725], [10.188, 8.774, 15.844], [8.379, 2.979, 24.122], [2.993, 6.795, 18.454], [4.842, 0.247, 18.975], [3.09, 2.874, 20.693], [4.643, 4.272, 16.813], [1.646, 7.144, 14.412], [1.379, 2.978, 24.118], [6.638, 9.526, 24.494], [1.385, 2.87, 18.721], [8.686, 2.852, 18.502], [3.134, 7.086, 24.541], [3.197, 8.142, 20.124], [3.152, 0.094, 20.896], [4.822, 4.206, 20.4], [1.379, 9.117, 20.44], [10.135, 1.421, 19.085], [10.131, 1.831, 24.542], [3.133, 5.643, 23.016], [8.384, 6.756, 22.73], [4.744, 9.596, 17.062], [1.39, 4.151, 20.446], [8.382, 1.509, 22.729], [10.072, 6.653, 19.051], [1.45, 5.778, 19.315], [3.137, 9.528, 24.492], [10.136, 7.084, 24.545], [1.038, 8.073, 18.445], [8.412, 9.337, 20.423], [4.89, 9.477, 22.536], [4.883, 1.505, 22.732], [5.425, 8.286, 18.537], [8.386, 8.23, 24.119], [6.632, 5.641, 23.019], [10.124, 0.143, 20.855], [6.535, 3.318, 17.006], [3.132, 0.392, 23.015], [6.622, 4.274, 24.496], [1.389, 9.477, 22.531], [8.354, 7.912, 18.921], [4.879, 2.98, 24.12], [3.219, 8.166, 16.98], [2.093, 9.738, 14.587], [4.964, 9.312, 20.457], [8.373, 4.229, 22.538], [6.636, 7.082, 24.546], [1.379, 4.227, 22.535], [6.646, 6.824, 19.32], [10.124, 4.274, 24.492], [3.128, 4.277, 24.493], [-0.32, 8.096, 20.667], [6.718, 1.614, 18.514], [8.019, 6.385, 15.894], [8.113, 5.395, 18.869], [4.898, 9.43, 15.13], [3.052, 1.479, 19.095], [0.151, 1.075, 17.095], [1.242, 3.613, 16.221], [9.629, 6.885, 14.283], [1.144, 9.697, 16.685], [4.605, 2.945, 18.652], [10.146, 2.885, 20.595], [0.642, 3.264, 12.413], [1.34, 0.084, 19.03], [6.659, 2.92, 20.271], [5.366, 5.562, 15.594], [8.349, 4.602, 16.691], [4.536, 7.246, 14.412], [6.316, 0.478, 16.93], [3.621, 2.983, 15.747], [6.652, 0.106, 20.821], [8.476, 0.246, 18.904], [10.246, 5.406, 17.427], [3.766, 1.077, 14.294], [3.124, 0.398, 17.018]]}, "run_times": ["melt and quench of 2 cells with the learned potential PET-MAD, 64 runs (168 atoms): 1,933 to 6,230 s each on 4 vCPUs (AMD EPYC, Intel Xeon).", "r²SCAN relaxation, 128 runs (168 atoms): 371 to 2,107 s each on 16 vCPUs (AMD EPYC, Intel Xeon).", "HSE06 single point, 4 runs (168 atoms): 621 to 896 s each on 16 vCPUs (AMD EPYC, Intel Xeon)."]}